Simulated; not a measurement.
{"formula": "SrAu4Te", "space_group": "F-43m", "property": "relaxed structure and formation energy", "method": {"name": "r²SCAN", "program": "dft", "known_error": "On alloys and other crystals with few anions or none in our tests, it missed measured formation enthalpies by 0.05 eV per atom and volumes by 1.5% on average. Its competing phases and elements may have used any of our builds. Put on one zero, their energies agreed within 0.13 meV per atom in nine of ten, but about one magnetic run in fifty ended in another state."}, "notes": ["A learned potential took the relaxation's first steps, and DFT finished it. No distortion of lower symmetry was looked for, except any that an order of spins or orbitals brings, so the crystal may be unstable against one.", "The values with spin–orbit coupling rest on a further run, with no atom moved. All the others leave it out.", "The hull is built from a list of measured and predicted phases of these elements, in the same method. Most of those were relaxed by a learned potential and then loosely by DFT, which in a few left the potential's cell as it was.", "In our tests the cohesive energies of 22 transition metals missed by 0.4 eV per atom on average, and a compound carries its elements' errors in proportion.", "The formation energy is relative to fcc Sr (ferromagnetic in r²SCAN, unlike the real metal; the moments lower that metal by about 8 meV per Sr atom), fcc Au and trigonal Te.", "Our list of phases has no other structure of this formula, so none was compared."], "caution": "Some of these results are doubtful; see the notes after them.", "values": {"formation_energy_eV_per_atom": -0.51, "energy_above_hull_meV_per_atom": 170, "cohesive_energy_eV_per_atom": 3.47, "band_gap_eV": 0.0, "states_at_fermi_level_per_eV_per_atom": 0.005, "unenhanced_sommerfeld_coefficient_mJ_per_K2_per_mol_of_atoms": 0.012, "density_g_per_cm3": 12.64, "volume_Å3_per_atom": 21.96, "magnetic_order": "none", "formation_energy_with_spin_orbit_eV_per_atom": -0.503, "band_gap_with_spin_orbit_eV": 0.0, "states_at_fermi_level_with_spin_orbit_per_eV_per_atom": 0.0, "dimensions_of_bonding": 3, "is_polar": false, "nearest_neighbours_Å": {"Au–Au": 2.85, "Au–Te": 3.35, "Sr–Au": 3.35}, "neighbours": {"Sr": "12 Au at 3.35 Å and 4 Te at 3.50 Å [SrTe₄ tetrahedron]", "Au": "6 Au (3 at 2.85 and 3 at 2.86 Å), 3 Sr at 3.35 Å and 3 Te at 3.35 Å", "Te": "12 Au at 3.35 Å and 4 Sr at 3.50 Å"}, "lowest_mixture_of_other_formulas": [{"formula": "Au", "share_of_atoms": 0.667}, {"formula": "SrTe", "space_group": "Fm-3m", "share_of_atoms": 0.333, "formation_energy_eV_per_atom": -2.041, "structure_is_from": "the Materials Project"}], "energy_above_that_mixture_meV_per_atom": 170}, "structure": {"cell": {"a": 8.078}, "sites": [["Sr", "4a", 0, 0, 0], ["Au", "16e", 0.6251, 0.6251, 0.6251], ["Te", "4c", 0.25, 0.25, 0.25]], "relaxed_in": "r²SCAN", "before_relaxation": {"source": "a calculated one from the Alexandria database", "space_group": "F-43m", "cell": {"a": 8.146}, "sites": [["Sr", "4a", 0, 0, 0], ["Au", "16e", 0.6251, 0.6251, 0.6251], ["Te", "4c", 0.25, 0.25, 0.25]]}}, "notes_on_the_results": {"notes": ["The states at the Fermi level are averaged over about 0.1 eV. The mesh of k-points doesn't resolve so few, so they and the Sommerfeld coefficient are only rough.", "Through its 4 Te, Sr shares edges with 12 Au, and corners with 12 Sr (Sr–Te–Sr 109°) and 24 Au. Through its 3 Te, Au shares edges with 3 Sr and 3 Au, and corners with 6 Sr and 27 Au (Au–Te–Au 50 to 145°).", "No lower state came from starting with parallel spins.", "Any gap is under 0.05 eV, as the valence and conduction bands touch or nearly do.", "With spin–orbit coupling it has no gap, as the valence and conduction bands touch. Without it there is none, as they overlap by at least 0.02 eV.", "Its bands, in r²SCAN, touch or overlap only slightly, and that functional can close a real gap."]}, "run_times": {"relaxation_and_ground_state": ["The learned potential PET-MAD, first guess at the structure, which DFT may not use (6 atoms): 9 s on 4 vCPUs (Intel Xeon).", "r²SCAN single point, 6 runs (6 atoms): from 5 s (6×6×6 k-mesh, light settings) to 11 s (8×8×8 k-mesh) on 4 vCPUs (AMD EPYC), summing to 47 s.", "r²SCAN relaxation (6 atoms, 7×7×7 k-mesh, 4 steps): 10 s on 4 vCPUs (AMD EPYC).", "r²SCAN single point with band energies, 3 runs (6 atoms, 6×6×6 k-mesh): from 7 s (bands at 12 k-points) to 30 s (bands at 200 k-points) on 4 vCPUs (AMD EPYC), summing to 47 s.", "r²SCAN single point with density of states (6 atoms, 5×5×5 k-mesh, 10×10×10 k-mesh for the density of states): 8 s on 4 vCPUs (AMD EPYC).", "r²SCAN+SOC single point with density of states (6 atoms, 5×5×5 k-mesh, 10×10×10 k-mesh for the density of states): 10 s on 16 vCPUs (AMD EPYC).", "r²SCAN+SOC single point with band energies (6 atoms, 5×5×5 k-mesh, bands at 9 k-points): 18 s on 4 vCPUs (AMD EPYC).", "r²SCAN+SOC single point with band energies (6 atoms, 5×5×5 k-mesh, with a search for the band edges over many further k-points): 8 s on 16 vCPUs (AMD EPYC).", "Together these used 14 vCPU-minutes."]}}